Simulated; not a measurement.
{"formula": "LaScCu2Si2", "space_group": "P-3m1", "property": "surface energy and work function", "of": {"face": "(1 0 -1 0)", "termination": "CuSi, with LaSc at 1.20 Å beneath it as cut"}, "method": {"name": "r²SCAN on a slab", "program": "dft", "known_error": "In our r²SCAN tests, work functions were 0.2 eV too low on average and up to 0.7 (37 faces of 16 crystals), and five elements' mean surface energies within 21% of measurement; compounds' are untested."}, "notes": ["The surface stress is rough: in our test on one face of a metal, it went from 0.8 to 1.9 N/m with the mesh and the thickness.", "The slab is bare and stoichiometric. A learned potential (PET-OMat) chose its cut and starting positions, from which r²SCAN relaxed it. A reconstruction may have been missed, and no other thickness was tried."], "caution": "Some of these results are doubtful; see the notes after them.", "values": {"surface_energy_J_per_m2": 1.76, "work_function_eV": 4.23, "tensile_surface_stress_averaged_over_directions_N_per_m": 0.5, "outer_atoms_move_out_from_slab_middle_A": {"Cu": -0.21, "Si": -0.1}}, "structure": {"cell": {"a": 4.153, "c": 7.378}, "sites": [["La", "1a", 0, 0, 0], ["Sc", "1b", 0, 0, 0.5], ["Cu", "2d", "1/3", "2/3", 0.3136], ["Si", "2d", "1/3", "2/3", 0.7158]], "relaxed_in": "r²SCAN", "starting_structure": "a calculated one from the Alexandria database", "slab": {"atoms": 24, "thickness_A": 14.4, "surface_cell": {"a": 4.15, "b": 7.38, "gamma": 90.0}}}, "ground_state": {"method": "r²SCAN", "program": "dft", "energy_above_hull_meV_per_atom": 0, "magnetic_order": "none"}, "notes_on_the_results": {"notes": ["Those differ slightly, which adds to the error of any difference between the runs, and can by itself fail a check.", "The cut breaks 13.1 Cu–Si (2.41 Å), 6.5 La–Cu (3.33 Å), 6.5 La–Si (3.19 Å), 6.5 Sc–Cu (2.76 Å) and 6.5 Sc–Si (2.88 Å) bonds per nm², for the two new faces together.", "Another cut of this face gives 1.88 J/m²."]}, "run_times": {"this_property": ["The learned potential PET-OMat, first guess at the structure, which DFT may not use (6 atoms): 7 s on 4 vCPUs (AMD EPYC).", "The learned potential PET-OMat, screening and relaxations of candidate slabs, 3 runs (at most 112 atoms): from 21 s (1 face) to 2.8 min (12 faces) on 16 vCPUs, summing to 3.8 min.", "r²SCAN relaxation in a fixed cell, 3 runs (cell with vacuum, 5 steps): from 45 s (12 atoms, 81 k-points) to 3.0 min (30 atoms, 36 k-points) on 4 vCPUs, summing to 5.4 min.", "r²SCAN relaxation in a fixed cell, 2 runs (cell with vacuum): 34 s (24 atoms, 45 k-points, 5 steps) and 1.8 min (48 atoms, 25 k-points, 6 steps) on 16 vCPUs (Intel Xeon).", "r²SCAN single point, 6 runs: from 10 s (6 atoms, 1,764 k-points) to 6.0 min (30 atoms, 84 k-points, cell with vacuum) on 4 vCPUs, summing to 16 min.", "r²SCAN single point, 3 runs: from 29 s (12 atoms, 1,064 k-points) to 50 s (24 atoms, 112 k-points, cell with vacuum) on 16 vCPUs, summing to 2.1 min.", "r²SCAN single point (24 atoms, 112 k-points, cell with vacuum): 7.7 min on 4 vCPUs (Intel Xeon 6975P-C).", "Together these used 4.1 vCPU-hours.", "These runs were for 5 cuts of its faces together."]}}